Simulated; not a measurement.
{"formula": "Sr5Te4S", "space_group": "I4/mmm", "property": "effective masses", "method": {"name": "r²SCAN+rVV10 without spin–orbit coupling or phonons, as the bare bands' conductivity masses, averaged over each edge's carriers at 300 K", "program": "The DFT code and BoltzTraP2 26.3.1", "known_error": "In our tests against HSE06 with spin–orbit coupling, r²SCAN's mean masses were 8% off for the electrons of 12 semiconductors and 13% off for the holes of nine, which were mostly too light."}, "notes": ["A carrier's mass is the harmonic mean over directions.", "The distance to the next band is the least at one k-point, among the states within 0.1 eV of the edge.", "Spin–orbit coupling on its heavy atoms can change the masses markedly.", "Spin–orbit coupling splits a degenerate valence top, and can make the holes' density-of-states mass lighter.", "Coordinates of k are in the reciprocal axes of the conventional cell.", "The remaining notes are on the crystal's structure and ground state.", "The gap in r²SCAN+rVV10 is typically 20 to 30% too narrow, by our tests.", "With spin–orbit coupling a gap in r²SCAN+rVV10 is usually too narrow, so it needn't be nearer the real one than the gap without."], "structure": {"cell": {"a": 4.643, "c": 32.65}, "sites": [["Sr", "2a", 0, 0, 0], ["Sr", "4e", 0, 0, 0.2001], ["Sr", "4e", 0, 0, 0.407], ["Te", "4e", 0, 0, 0.0985], ["Te", "4e", 0, 0, 0.3025], ["S", "2b", 0, 0, 0.5]], "relaxed_in": "r²SCAN+rVV10", "starting_structure": "a calculated one from the Alexandria database"}, "values": {"electron_mass_mₑ": 0.38, "electron_masses_by_direction_mₑ": {"in the ab plane": 0.32, "along c": 0.61}, "electron_density_of_states_mass_mₑ": 0.6, "effective_density_of_conduction_states_at_300_K_per_cm3": 1.2e+19, "conduction_bottom_at": "zone-boundary point k = (0, 0, 1)", "distance_to_the_next_conduction_band_eV": 0.06, "hole_mass_mₑ": 0.66, "hole_masses_by_direction_mₑ": {"in the ab plane": 0.47, "along c": 3.8}, "hole_density_of_states_mass_mₑ": 1.2, "effective_density_of_valence_states_at_300_K_per_cm3": 3.3e+19, "valence_top_at": "Γ", "distance_to_the_next_valence_band_eV": 0.0}, "ground_state": {"method": "r²SCAN+rVV10", "program": "dft", "energy_above_hull_meV_per_atom": 44, "magnetic_order": "none"}, "notes_on_the_results": {"notes": ["Two bands meet at the valence top."]}, "run_times": {"this_property": ["r²SCAN+rVV10 single point with band energies (10 atoms, 25 k-points, bands at 30 k-points): 21 s on 4 vCPUs (AMD EPYC).", "r²SCAN+rVV10 single point with band energies, 5 runs (10 atoms, 25 k-points): from 9 s (bands at 61 k-points) to 18 s (bands at 320 k-points) on 16 vCPUs (AMD EPYC), summing to 71 s.", "BoltzTraP2, band interpolation and Boltzmann transport (10 atoms, 8 bands, 278 irreducible k-points): 16 s on 4 vCPUs (AMD EPYC).", "Together these used 21 vCPU-minutes."]}}